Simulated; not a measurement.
{"property": "how strain changes a hop's barrier", "host": "bixbyite Sc2O3", "formula": "Sc2O3", "defect": "an interstitial As", "symbol": "As_i", "method": "Plane-wave PAW DFT, in a supercell of 160 sites with one k-point away from Γ, Gaussian smearing of 0.01 eV and no symmetry, at 0 K and without vibrations, dispersion or spin–orbit coupling. The starts are the lowest form and the highest saddle of the lowest path for long-range travel that a search with elastic bands had found in r²SCAN, without strain and with an older build. r²SCAN relaxed the atoms to 0.005 eV/Å without strain, and to 0.01 at each strain of the series. The saddle, to twice those forces, came from a minimum-mode search that tested its curvature and order once but not its ends, and was mostly followed by relaxations across that mode and our own Newton steps along it. HSE06 and PBEsol each moved the atoms again, without strain. Each method has its own lattice and elastic constants, and its cutoff's middle is 570 eV in r²SCAN, 510 eV in HSE06 and 510 eV in PBEsol. Each relaxed cell was searched for lower electronic states. A strained one starts from the unstrained structure and magnetic order, so another form may come lower under strain. Dipoles come from the stress less the perfect supercell's, averaged over the defect's own symmetry. Charged formation energies have Kumagai and Oba's correction, with r²SCAN's static permittivity and its slope in the strain. Their dipoles take the band edge's own slope, in place of the program's estimated offset. A barrier is a plain difference of energies.", "known_error": "This kind missed its check against measurements. The main methods missed five measured migration volumes, all small, by 93% of their mean size on average. Only one was in a host with a gap, germanium, where r²SCAN has the right sign but over twice the size. No saddle's anisotropy was checked. A migration volume can depend on the supercell's size, mostly in oxides and Ge. In r²SCAN a larger supercell changed 13 of 77 migration volumes by over 10% and 0.5 Å³, with a median of 19% among those. Ten of them were among the 32 in oxides, and two among the five in Ge.", "definitions": "Strain and stress are positive in tension. The conventional cell's a lies along x and its b in the plane of x and y, and tensors are listed as xx, yy, zz, yz, xz and xy. The elastic dipole is minus the formation energy's slope in the strain, with the atoms' chemical potentials fixed. The relaxation volume is that energy's slope in the pressure, where 1 Å³ is 6.24 meV/GPa. It's the crystal's change of volume at a fixed number of sites. An atom's listed neighbours are only its nearest, and may leave out bonds that are over about a tenth longer. A charged defect's values depend on where its electrons go, and have the Fermi level tied to the valence band's top unless they name the conduction band. Where a strain splits either edge, dipoles and slopes take its mean. The barrier is the saddle's energy over the lowest form's, which needn't lie beside it, and leaves out the defect's formation. The migration dipole is the saddle's less the mean over the lowest form's orientations, and a positive migration volume means that pressure raises the barrier. Under biaxial strain the crystal is a film on the named plane with a free face, and under uniaxial stress a bar along the named direction with free sides, both by linear elasticity. Slopes are for the printed orientation under each equivalent plane or direction. The series takes at each sign the one that lowers the energy most, as if the defect could turn, and does so for the form and the saddle separately, so it gives the easiest copy of this hop, which needn't be enough for long-range travel. The barrier's slopes hold only while a strain splits the lowest form's orientations by less than kT.", "notes": ["This charge needn't be the stable one at a given Fermi level.", "The series changes the barrier by more than the margin at which the search met another form. No such rival was strained, so at the larger strains this needn't be the barrier to travel."], "host_crystal": {"space_group": "Ia-3", "a_b_c_Å": {"r²SCAN": [9.834, 9.834, 9.834], "HSE06": [9.825, 9.825, 9.825], "PBEsol": [9.788, 9.788, 9.788]}, "volume_per_atom_Å3": {"r²SCAN": 11.89, "HSE06": 11.85, "PBEsol": 11.72}, "bulk_modulus_GPa": {"r²SCAN": 182, "HSE06": 182, "PBEsol": 179}, "elastic_constants_in_r²SCAN_GPa": {"C11": 288, "C12": 129, "C44": 93}, "band_gap_eV": {"r²SCAN": 4.44, "HSE06": 5.71, "PBEsol": 3.86}, "gap_under_pressure_meV_per_GPa": {"r²SCAN": 8.3, "HSE06": 8.1, "PBEsol": 6.1}}, "lowest_form": {"charge": -1, "net_spin_μB": 0, "structure_in_r²SCAN": {"point_group_within_0.1_Å": "1", "in_words": "One As lies between the sites, with 1 O at 2.01 Å, 1 O at 2.29 Å, 2 Sc at 2.50 to 2.54 Å, 1 Sc at 2.70 Å and 1 Sc at 2.85 Å. One Sc lies between the sites, with 3 O at 1.99 to 2.03 Å and 1 As at 2.50 Å. A site of Sc, which in the perfect crystal has 6 neighbours at a mean 2.12 Å, is empty, with 5 O at 2.23 to 2.53 Å and 1 O at 2.86 Å from its middle. The host's other largest moves are O by 0.80 Å and O by 0.45 Å.", "nearest_atoms_Å": ["Sc 0.65 0.60 -0.85", "As -0.60 -0.48 1.04", "O -1.04 1.26 -1.67", "O 1.42 -1.11 -1.55", "O 1.08 -1.50 1.40", "O 1.43 1.49 0.81", "O -2.09 1.24 1.28", "O -1.48 -1.76 -1.48", "Sc -2.51 -0.16 2.69", "Sc -0.17 1.90 2.23", "Sc -0.09 -2.98 2.31"]}, "Bader_charges_and_volumes_in_r²SCAN": "As -0.35 e and 20.4 Å³; Sc +1.88 e and 9.6 Å³; the perfect host's O -1.40 e and 14.1 Å³; the perfect host's Sc +2.10 e and 8.6 Å³", "elastic_dipole_eV": {"r²SCAN": [20.6, 21.2, 27.4, -6.7, -3.8, 1.2], "HSE06": [21.0, 21.9, 27.9, -6.9, -4.0, 1.2], "PBEsol": [19.6, 20.1, 25.6, -6.3, -3.7, 1.1]}, "relaxation_volume_Å3": {"r²SCAN": 20.3, "HSE06": 20.7, "PBEsol": 19.5}, "relaxation_volume_with_the_Fermi_level_at_the_conduction_band_Å3": {"r²SCAN": 19.0, "HSE06": 19.4, "PBEsol": 18.5}}, "saddle": {"charge": -1, "net_spin_μB": 0, "structure_in_r²SCAN": {"point_group_within_0.1_Å": "1", "in_words": "One As lies between the sites, with 1 O at 1.90 Å, 1 Sc at 2.37 Å and 2 Sc at 2.55 to 2.60 Å. One O lies between the sites, with 1 As at 1.90 Å and 3 Sc at 2.03 to 2.27 Å. A site of O, which in the perfect crystal has 4 neighbours at a mean 2.12 Å, is empty, with 4 Sc at 2.21 to 2.46 Å from its middle. The host's other largest moves are O by 0.52 Å, Sc by 0.52 Å and O by 0.34 Å.", "nearest_atoms_Å": ["O 0.55 0.16 0.83", "As -0.42 0.26 -0.79", "Sc 1.10 -1.77 1.20", "Sc -1.46 0.35 1.59", "Sc 1.91 0.66 -0.92", "O -0.27 1.95 -2.37", "Sc -1.60 -2.00 -0.99", "O 2.90 -0.58 0.39"]}, "Bader_charges_and_volumes_in_r²SCAN": "As -0.39 e and 20.8 Å³; O -1.27 e and 11.4 Å³", "elastic_dipole_eV": {"r²SCAN": [31.3, 19.2, 32.2, -2.3, -3.1, 3.0], "HSE06": [31.9, 20.0, 32.4, -2.6, -2.8, 3.1], "PBEsol": [29.4, 18.0, 30.6, -2.2, -2.6, 2.9]}, "relaxation_volume_Å3": {"r²SCAN": 24.2, "HSE06": 24.7, "PBEsol": 23.2}, "relaxation_volume_with_the_Fermi_level_at_the_conduction_band_Å3": {"r²SCAN": 22.9, "HSE06": 23.4, "PBEsol": 22.3}}, "hop": {"largest_moves_between_its_ends": "As by (-0.6, -1.2, -0.6) Å and Sc by (-0.6, -0.7, 0.7) Å", "barrier_eV": {"r²SCAN": 1.19, "HSE06": 1.21, "PBEsol": 1.14}, "migration_dipole_eV": {"r²SCAN": [8.3, -3.9, 9.1, -2.3, -3.1, 3.0], "HSE06": [8.3, -3.7, 8.8, -2.6, -2.8, 3.1], "PBEsol": [7.6, -3.7, 8.8, -2.2, -2.6, 2.9]}, "migration_volume_Å3": {"r²SCAN": 4.0, "HSE06": 3.9, "PBEsol": 3.8}, "slopes_of_the_barrier": {"meV_per_%_of_biaxial_strain": {"(0 0 1)": {"r²SCAN": 38, "HSE06": 31, "PBEsol": 42}, "(0 1 0)": {"r²SCAN": -209, "HSE06": -202, "PBEsol": -199}, "(1 0 0)": {"r²SCAN": 22, "HSE06": 21, "PBEsol": 20}}, "meV_per_%_of_strain_under_uniaxial_stress": {"[1 1 0]": {"r²SCAN": -23, "HSE06": -27, "PBEsol": -20}, "[1 -1 0]": {"r²SCAN": 52, "HSE06": 50, "PBEsol": 52}, "[1 0 -1]": {"r²SCAN": -118, "HSE06": -111, "PBEsol": -108}, "[1 0 1]": {"r²SCAN": -41, "HSE06": -43, "PBEsol": -43}, "[0 1 -1]": {"r²SCAN": -20, "HSE06": -24, "PBEsol": -19}, "[0 1 1]": {"r²SCAN": 37, "HSE06": 40, "PBEsol": 34}}}, "classical_rates_with_an_assumed_prefactor_of_1e13_per_s": {"at_400_°C": {"log10_of_hops_per_s": {"r²SCAN": 4.1, "HSE06": 4.0, "PBEsol": 4.5}, "factor_at_1_GPa_of_pressure": {"r²SCAN": 0.65, "HSE06": 0.66, "PBEsol": 0.67}, "range_of_the_methods_in_decades": 0.5}}}, "agreement_of_the_methods": "Each of the defect's volumes and slopes has 3 methods. Of the 14 that aren't close to zero, they agree on every sign, and their range is a median 6% of the largest size.", "series_in_r²SCAN": {"hydrostatic_pressure": {"volume_change_%": [-1.5, 0.0, 1.5], "pressure_GPa": [2.83, 0.0, -2.64], "lowest_form": {"mean_distance_from_As_to_its_1_nearest_O_Å": [2.005, 2.007, 2.009]}, "saddle": {"mean_distance_from_As_to_its_1_nearest_O_Å": [1.899, 1.895, 1.893]}, "barrier_eV": [1.257, 1.188, 1.122]}, "biaxial_strain_on_(0 0 1)_unless_another_is_named": {"strain_%": [-2.0, -1.0, 0.0, 1.0, 2.0], "stress_GPa": [-6.42, -3.11, 0.0, 2.92, 5.64], "volume_change_per_unit_strain": 1.1, "lowest_form": {"plane": ["(0 0 1)", "(0 0 1)", null, "(1 0 0)", "(1 0 0)"], "mean_distance_from_As_to_its_1_nearest_O_Å": [2.001, 2.004, 2.007, 1.976, 1.953]}, "saddle": {"plane": ["(0 0 1)", "(0 0 1)", null, "(0 1 0)", "(0 1 0)"], "mean_distance_from_As_to_its_1_nearest_O_Å": [1.897, 1.897, 1.895, 1.894, 1.891]}, "barrier_eV": [1.265, 1.23, 1.188, 1.04, 0.921]}, "uniaxial_stress_along_[1 1 0]_unless_another_is_named": {"strain_%": [-1.0, 0.0, 1.0], "stress_GPa": [-2.34, 0.0, 2.25], "volume_change_per_unit_strain": 0.42, "lowest_form": {"direction": ["[0 1 1]", null, "[0 1 -1]"], "mean_distance_from_As_to_its_1_nearest_O_Å": [2.014, 2.007, 1.99]}, "saddle": {"direction": ["[1 -1 0]", null, "[1 0 -1]"], "mean_distance_from_As_to_its_1_nearest_O_Å": [1.898, 1.895, 1.895]}, "barrier_eV": [1.202, 1.188, 1.164]}}, "run_times": ["r²SCAN relaxation and search for lower states of the perfect supercell, in the DFT code (160 atoms): 311 s on 8 vCPUs (AMD EPYC).", "r²SCAN relaxation and search for lower states, in the DFT code (161 atoms): 542 s on 8 vCPUs (AMD EPYC 9755).", "r²SCAN relaxations and searches for lower states under strain of the perfect supercell, in the DFT code, 8 runs (160 atoms): 413 to 1,122 s each on 8 vCPUs (AMD EPYC).", "r²SCAN relaxations and searches for lower states under strain, in the DFT code (161 atoms): 4,579 s on 8 vCPUs (AMD EPYC 9755).", "r²SCAN saddle search and search for lower states, in the DFT code (161 atoms): 1,703 s on 8 vCPUs (AMD EPYC 9755).", "r²SCAN saddle searches and searches for lower states under strain, in the DFT code (161 atoms): 4,443 s on 8 vCPUs (AMD EPYC 9755).", "HSE06 relaxation and search for lower states of the perfect supercell, in the DFT code (160 atoms): 33 s on one H200.", "HSE06 relaxation and search for lower states, in the DFT code (161 atoms): 41 s on one H100.", "HSE06 saddle search and search for lower states, in the DFT code (161 atoms): 52 s on one H100.", "PBEsol relaxation and search for lower states of the perfect supercell, in the DFT code (160 atoms): 114 s on 8 vCPUs (AMD EPYC).", "PBEsol relaxation and search for lower states, in the DFT code (161 atoms): 271 s on 8 vCPUs (AMD EPYC 9755).", "PBEsol saddle search and search for lower states, in the DFT code (161 atoms): 201 s on 8 vCPUs (AMD EPYC 9755)."]}